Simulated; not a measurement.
{"formula": "Ba2N", "space_group": "P-3m1", "property": "relaxed structure and formation energy", "method": {"name": "r²SCAN+rVV10", "program": "dft", "known_error": "On layered crystals in our tests, it missed measured formation enthalpies by 0.08 eV per atom and volumes by 1.9% on average. Its competing phases and elements may have used any of our builds. Put on one zero, their energies agreed within 0.13 meV per atom in nine of ten, but about one magnetic run in fifty ended in another state."}, "notes": ["A learned potential took the relaxation's first steps, and DFT finished it. No distortion of lower symmetry was looked for, except any that an order of spins or orbitals brings, so the crystal may be unstable against one.", "The hull is built from a list of measured and predicted phases of these elements, in the same method. Most of those were relaxed by a learned potential and then loosely by DFT, which in a few left the potential's cell as it was.", "The states at the Fermi level are averaged over about 0.1 eV.", "The formation energy is relative to bcc Ba and N₂ molecules."], "structure": {"cell": {"a": 3.972, "c": 7.593}, "sites": [["Ba", "2d", "1/3", "2/3", 0.1968], ["N", "1a", 0, 0, 0]], "relaxed_in": "r²SCAN+rVV10", "before_relaxation": {"source": "a calculated one from the Alexandria database", "space_group": "P-3m1", "cell": {"a": 4.051, "c": 7.628}, "sites": [["Ba", "2d", "1/3", "2/3", 0.198], ["N", "1a", 0, 0, 0]]}}, "values": {"formation_energy_eV_per_atom": -0.637, "energy_above_hull_meV_per_atom": 0, "cohesive_energy_eV_per_atom": 3.72, "band_gap_eV": 0.0, "states_at_fermi_level_per_eV_per_atom": 0.6, "unenhanced_sommerfeld_coefficient_mJ_per_K2_per_mol_of_atoms": 1.41, "density_g_per_cm3": 4.62, "volume_Å3_per_atom": 34.58, "magnetic_order": "none", "dimensions_of_bonding": 2, "is_polar": false, "nearest_neighbours_Å": {"Ba–N": 2.74}, "neighbours": {"Ba": "3 N at 2.74 Å [BaN₃, with angles of 93°]", "N": "6 Ba at 2.74 Å [NBa₆ octahedron, angles 87 to 93°]"}, "shortest_distances_of_other_pairs_Å": {"Ba–Ba": 3.77}, "lowest_mixture_of_other_formulas": [{"formula": "Ba12N7", "space_group": "P2/m", "share_of_atoms": 0.704, "formation_energy_eV_per_atom": -0.672, "structure_is_from": "our own calculations"}, {"formula": "Ba3N", "space_group": "P6_3/mcm", "share_of_atoms": 0.296, "formation_energy_eV_per_atom": -0.48, "structure_is_from": "the Materials Project"}], "energy_above_that_mixture_meV_per_atom": -22}, "measured": ["Measured on Ba2N (R-3m): band gap 0 eV (metallic, no gap).", "Measured on Ba2N (R-3m): volume 35.03 Å³/atom (293 K, diffraction)."], "notes_on_the_results": {"notes": ["Through its 3 N, Ba shares edges with 3 Ba, and corners with 9 Ba (Ba–N–Ba 93 to 180°).", "The strongest bonds, judged by their lengths, form layers, and the shortest contact between those is Ba–Ba at 5.14 Å.", "Another structure of this formula, a measured one (COD 8102920) in space group R-3m, is level with the crystal, and has nearly the same volume.", "No moments survive from a start with parallel spins."]}, "run_times": {"relaxation_and_ground_state": ["The learned potential PET-MAD, first guess at the structure, which DFT may not use (3 atoms): 9 s on 4 vCPUs (Intel Xeon).", "r²SCAN+rVV10 single point, 3 runs (3 atoms): from 6 s (375 k-points, light settings) to 8 s (375 k-points, spin-polarised, light settings) on 4 vCPUs (AMD EPYC), summing to 22 s.", "r²SCAN+rVV10 relaxation (3 atoms, 405 k-points, 5 steps): 12 s on 4 vCPUs (AMD EPYC).", "r²SCAN+rVV10 relaxation (3 atoms, 2,601 k-points, 5 steps): 13 s on 16 vCPUs (AMD EPYC).", "r²SCAN+rVV10 single point with band energies (3 atoms, 576 k-points, bands at 292 k-points): 10 s on 4 vCPUs (AMD EPYC).", "Together these used 7.0 vCPU-minutes."]}}